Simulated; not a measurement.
{"series": "Ir(CO)* → Ir* + CO* on IrAl(110)", "what_changes": "the layer that covers the face", "about": "These values are gathered from the members' own records, and the series may have further members that aren't given here. A pair of members is compared in the methods that have both. The methods disagree on it if two put it in opposite orders, each by more than any stated margin, and it's otherwise too close to tell if one is within that margin. Signs are counted likewise. A percentage is null where the mean size is within the margin. Agreement between methods doesn't show that they're right.", "quantities": [{"quantity": "the top above the reactants, in eV", "methods_and_checks": ["Plane-wave PAW DFT. rev-vdW-DF2 made the structures and vibrations, from starts that learned potentials proposed, and r²SCAN+rVV10, optB88-vdW and RPBE are single points on those structures. optB88-vdW is close kin to rev-vdW-DF2, so their agreement shows little. RPBE has no dispersion, so it binds large fragments too weakly, to the slab and to each other. A star marks what is adsorbed. Energies are electronic, with no zero-point energy unless they say so. PET-MAD ran with D3 dispersion. A covered cell keeps its whole layer, and no barrier to getting through that is counted. Against 15 barriers of small molecules on Ru, Rh, Ir and NiAl, derived from measurements (three are those of functionals that match molecular beams, one of them RPBE), the mean absolute error was 0.41 eV (46% of the mean size) in rev-vdW-DF2, 0.50 (55%) in r²SCAN+rVV10, 0.35 (39%) in optB88-vdW and 0.16 (18%) in RPBE. On average rev-vdW-DF2 put the 7 from the gas 0.56 eV (77%) too low, the 5 splittings on the surface 0.29 eV (31%) too low and the 3 recombinations 0.28 eV (22%) too high. In rev-vdW-DF2, 29 differences between them of over 0.2 eV (0.87 on average) were 58% off, and 86% had the right sign. So rev-vdW-DF2 missed our pass mark (0.2 eV and 25%, with differences under 50% off and 85% right in sign). RPBE met it. Trends between faces are barely tested. No measured case had a halogen, a precursor or a large ligand, or was on Mo or a silicide. That check is of clean faces. Among spectators only two values were checked, water's binding among O on Ru and CO's barrier to burning among O on Rh (with 0.44 of a layer, against the measured 0.5), and the mean absolute error was 0.18 eV (20% of the mean size) in rev-vdW-DF2, 0.33 (37%) in r²SCAN+rVV10, 0.18 (21%) in optB88-vdW and 0.27 (30%) in RPBE. These are too few for a pass."], "members": [{"member": "none", "rev-vdW-DF2": 0.66, "r²SCAN+rVV10": 0.62, "optB88-vdW": 0.73, "RPBE": 0.85}, {"member": "Al(CH3)*, 7 in the cell, or 6.8 a nm²", "note": "Its own record lists doubts.", "rev-vdW-DF2": 2.93, "r²SCAN+rVV10": 3.08, "optB88-vdW": 2.97, "RPBE": 3.27}], "agreement": {"margin": 0.05, "all methods but RPBE": {"on_each_member's_sign": {"agree": 2, "disagree": 0}, "on_each_pair's_order": {"agree": 1, "disagree": 0}}, "all methods": {"on_each_member's_sign": {"agree": 2, "disagree": 0}, "on_each_pair's_order": {"agree": 1, "disagree": 0}}, "r²SCAN+rVV10 against rev-vdW-DF2": {"on_each_member's_sign": {"agree": 2, "disagree": 0}, "on_each_pair's_order": {"agree": 1, "disagree": 0}, "mean_difference": 0.055, "mean_absolute_difference_as_percent_of_the_mean_size": 5.3, "mean_absolute_difference_in_changes_between_members_as_percent_of_their_mean_size": 8.4}, "optB88-vdW against rev-vdW-DF2": {"on_each_member's_sign": {"agree": 2, "disagree": 0}, "on_each_pair's_order": {"agree": 1, "disagree": 0}, "mean_difference": 0.055, "mean_absolute_difference_as_percent_of_the_mean_size": 3.1, "mean_absolute_difference_in_changes_between_members_as_percent_of_their_mean_size": 1.3}, "RPBE against rev-vdW-DF2": {"on_each_member's_sign": {"agree": 2, "disagree": 0}, "on_each_pair's_order": {"agree": 1, "disagree": 0}, "mean_difference": 0.265, "mean_absolute_difference_as_percent_of_the_mean_size": 14.8, "mean_absolute_difference_in_changes_between_members_as_percent_of_their_mean_size": 6.6}}}]}